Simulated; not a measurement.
{"conductor": "Cu (fcc)", "boundary": "Σ11 (332)[1-10] symmetric tilt boundary", "disorientation_deg": 50.5, "guest": "N", "series": ["The resistance that guests add to the Σ11 (332)[1-10] symmetric tilt boundary of Cu (fcc)", "The resistance that N adds to conductors' grain boundaries"], "method": "Landauer transmission at zero bias between two semi-infinite perfect crystals, from plane-wave PAW DFT in our DFT code, in r²SCAN, PBEsol and LAK (the meta-GGA of Lebeda, Aschebrock and Kümmel), all on one structure. The junction's potential comes from a slab of 143 atoms, with about 15 Å or more of each crystal, k-points that span 38 Å or more, a Gaussian smearing of 0.1 eV and no search for lower electronic states. Each crystal's potential comes from a bulk run of its own. The plane waves fade out smoothly around 510 eV in r²SCAN, 480 eV in PBEsol and 570 eV in LAK. The conductance per area, G, is averaged over the electrons' energies at 300 K, with the atoms at rest, and is summed over 519 inequivalent k-points in r²SCAN, which the program refined. With G₁ and G₂ the perfect crystals' ballistic conductances, the specific resistance is 1/G − (1/G₁ + 1/G₂)/2, a formula that takes the arriving electrons' directions to be randomised. 1 fΩ m² is 10⁻¹⁵ Ω m². Those sizes and methods are of the cell with 3.34 guests per nm². The clean boundary has the same cutoffs, in its own repeat.", "structure_found_by": "The clean boundary is flat, ordered and at 0 K. 1,352 trials on interatomic potentials, ranked by the learned potential PET-MAD, proposed its forms. r²SCAN relaxed the best in a periodic bicrystal, whose boundaries are about 12 Å apart, and this is the lowest that ended soundly, or the simplest that ties with it. It was then set between two perfect crystals at r²SCAN's lattice, which were held at the offset of that bicrystal's grains, and r²SCAN relaxed the 25 Å between them again, in a slab with about 7 Å or more of each. At 0.83 guests per nm², a learned potential proposed the guest's sites, r²SCAN relaxed 7 of them, and the lowest sound one was taken. Each denser cell starts from that site in a smaller repeat, with no new search, so it needn't be the lowest form at its coverage, and whether it would form wasn't calculated. Every cell was relaxed as a bicrystal with guests at one of its two boundaries, whose grains could part and slide, and then between perfect crystals as the clean one was. The guests are an ordered array, and not a random one. The dilute guest had no moment over 0.1 μB, so no cell has spin.", "tests": "On 15 ordered grain boundaries in 11 conductors, 25 Å of each crystal in the slab changed the resistance by at most 0.5%. Relaxing a region about 10 Å thicker around each of those boundaries changed its resistance by at most 2%. As a second code, SIESTA with TBtrans repeated 200 of our smaller ordered boundaries in PBEsol, on the same structures and by the same formula. Of those, 95 had a guest, and 183 were drawn at random. It gave no result on 2 more. Our DFT code's whole resistance differed from SIESTA's by a median 1.3%, and by at most 20%. In seven null tests, in which the guest was the host's own atom in a shaken supercell, the resistance came within 1.5% of the clean boundary's, and our margin for a real change is twice that. Without the refined run, what the guests add in the main method moved by a median 0.2% of the clean boundary's resistance, and by at most 3%, in 51 cells of 19 cases. A null test at copper's coherent twin was then 3.6% off, so without that run the margin is 7% at a boundary that reflects under a tenth.", "lab_check": "We found no usable measurement of what a known amount of an impurity adds to a boundary's resistance. On elemental metals' clean boundaries this method missed its lab check, as in earlier studies, since real polycrystals resisted up to several times as much.", "the_dilute_site": {"about": "In r²SCAN, PBEsol and RPBE, on r²SCAN's structures, scaled to each method's lattice, at a fixed length and at 0 K. A negative energy favours the boundary over the guest's lowest site in the bulk. In 20 tests, twice the area moved such an energy by about 0.04 eV on average (3 to 6% of the mean size), and by 0.2 eV at most. The lab check above isn't of these energies.", "sort": "an added atom", "distance_from_the_boundary's_plane_A": 0.5, "segregation_energy_eV": {"r²SCAN": -0.72, "PBEsol": -0.75, "RPBE": -0.5}}, "by_coverage": [{"guests_per_nm2": 0.83, "guests'_spacing_along_their_rows_and_between_those_A": [10.1, 11.9], "doubts": ["Some of these results are doubtful; see the notes after them."], "results": {"r²SCAN": {"specific_resistance_fOhm_m2": 0.279, "conductance_per_fOhm_m2": 0.8541, "perfect_crystal's_ballistic_conductance_per_fOhm_m2": 1.12, "percent_of_channels_reflected": 23.8, "program's_estimate_of_the_k_sum's_error_in_the_conductance_percent": 0.4}, "PBEsol": {"specific_resistance_fOhm_m2": 0.277, "conductance_per_fOhm_m2": 0.8559, "perfect_crystal's_ballistic_conductance_per_fOhm_m2": 1.12, "percent_of_channels_reflected": 23.7, "program's_estimate_of_the_k_sum's_error_in_the_conductance_percent": 0.4}, "LAK": {"specific_resistance_fOhm_m2": 0.284, "conductance_per_fOhm_m2": 0.8494, "perfect_crystal's_ballistic_conductance_per_fOhm_m2": 1.12, "percent_of_channels_reflected": 24.2, "program's_estimate_of_the_k_sum's_error_in_the_conductance_percent": 0.5}}, "clean_boundary's_specific_resistance_fOhm_m2": {"r²SCAN": 0.183, "PBEsol": 0.182, "LAK": 0.187}, "added_resistance_fOhm_m2": {"r²SCAN": 0.096, "PBEsol": 0.095, "LAK": 0.098}, "added_as_percent_of_the_clean": {"r²SCAN": 53, "PBEsol": 52, "LAK": 52}, "agreement": "All 3 methods with a value have it raise the resistance, by 52% to 53%.", "in_r²SCAN": {"guest's_neighbours_within_1.25_times_its_shortest_bonds_A": {"Cu": [2.06, 2.06, 2.06, 2.09, 2.09, 2.21, 2.27, 2.27]}, "widening_over_the_clean_boundary_A": 0.02, "grains'_slide_from_the_start_A": 0.0, "largest_change_in_a_distance_under_3.5_A_from_the_start_A": 0.04, "guest's_Bader_charge_e": -1.21}, "notes_on_the_results": {"doubts": ["In r²SCAN and PBEsol and LAK this cell or the clean one lacks the second, refined self-consistent run, so their difference is less sure."]}}, {"guests_per_nm2": 3.34, "guests'_spacing_along_their_rows_and_between_those_A": [2.5, 11.8], "doubts": ["Some of these results are doubtful; see the notes after them."], "results": {"r²SCAN": {"specific_resistance_fOhm_m2": 0.478, "conductance_per_fOhm_m2": 0.7308, "perfect_crystal's_ballistic_conductance_per_fOhm_m2": 1.12, "percent_of_channels_reflected": 34.9, "program's_estimate_of_the_k_sum's_error_in_the_conductance_percent": 0.6}, "PBEsol": {"specific_resistance_fOhm_m2": 0.469, "conductance_per_fOhm_m2": 0.7353, "perfect_crystal's_ballistic_conductance_per_fOhm_m2": 1.12, "percent_of_channels_reflected": 34.5, "program's_estimate_of_the_k_sum's_error_in_the_conductance_percent": 0.6}, "LAK": {"specific_resistance_fOhm_m2": 0.486, "conductance_per_fOhm_m2": 0.7256, "perfect_crystal's_ballistic_conductance_per_fOhm_m2": 1.12, "percent_of_channels_reflected": 35.3, "program's_estimate_of_the_k_sum's_error_in_the_conductance_percent": 0.5}}, "clean_boundary's_specific_resistance_fOhm_m2": {"r²SCAN": 0.183, "PBEsol": 0.182, "LAK": 0.187}, "added_resistance_fOhm_m2": {"r²SCAN": 0.295, "PBEsol": 0.288, "LAK": 0.299}, "added_as_percent_of_the_clean": {"r²SCAN": 162, "PBEsol": 158, "LAK": 160}, "agreement": "All 3 methods with a value have it raise the resistance, by 158% to 162%.", "in_r²SCAN": {"guest's_neighbours_within_1.25_times_its_shortest_bonds_A": {"Cu": [2.07, 2.09, 2.09, 2.13, 2.13, 2.18, 2.29, 2.29], "N": [2.53, 2.53]}, "widening_over_the_clean_boundary_A": 0.06, "grains'_slide_from_the_start_A": 0.09, "largest_change_in_a_distance_under_3.5_A_from_the_start_A": 0.2, "guest's_Bader_charge_e": -1.09}, "notes_on_the_results": {"doubts": ["In r²SCAN and PBEsol and LAK this cell or the clean one lacks the second, refined self-consistent run, so their difference is less sure."]}}], "the_boundary": {"about": "In r²SCAN, for the clean boundary in the periodic bicrystal. A bond joins atoms within 3.05 Å. An atom is disturbed if its neighbours lie, as a root mean square, over a tenth of the shortest bond from their places in either grain.", "lattice_constants_A": [3.576, 3.576, 3.576], "energy_J_m2": 0.771, "excess_volume_A3_per_A2": 0.24, "repeat's_area_A2": 30.0, "the_boundary's_plane_is": "a glide plane", "disturbed_atoms_per_nm2": 40.0, "net_bonds_missing_per_nm2": 13.3, "shortest_distances_A": {"bicrystal": {"Cu–Cu": 2.35}, "bulk": {"Cu–Cu": 2.53}}}, "structure_at_3.34_guests_per_nm2": {"guest's_place_among_the_atoms_between_counted_from_0": 32, "repeat_in_the_plane_A": [[2.5284, 0.0, 0.0], [0.0, 11.8591, 0.0]], "lower_crystal": {"fills_the_heights_below_A": -0.262, "vectors_A": [[-2.5284, 0.0, 0.0], [0.0, -11.8591, 0.0], [1.2642, 2.1562, 0.3812]], "atoms_A": [["Cu", 0.0, 8.885, 6.027]]}, "atoms_between_A": [["Cu", 0.0, 9.965, -0.074], ["Cu", 1.264, 0.259, 0.31], ["Cu", 0.0, 2.412, 0.695], ["Cu", 1.264, 4.571, 1.069], ["Cu", 0.0, 6.732, 1.449], ["Cu", 1.264, 8.893, 1.83], ["Cu", 0.0, 11.046, 2.223], ["Cu", 1.265, 1.333, 2.612], ["Cu", 0.0, 3.494, 2.979], ["Cu", 1.265, 5.656, 3.349], ["Cu", 0.001, 7.82, 3.73], ["Cu", 1.265, 9.974, 4.127], ["Cu", 0.001, 0.25, 4.535], ["Cu", 1.265, 2.413, 4.886], ["Cu", 0.001, 4.579, 5.254], ["Cu", 1.265, 6.744, 5.621], ["Cu", 0.001, 8.909, 6.021], ["Cu", 1.265, 11.026, 6.47], ["Cu", 0.001, 1.334, 6.803], ["Cu", 1.265, 3.492, 7.152], ["Cu", 0.001, 5.662, 7.52], ["Cu", 1.265, 7.849, 7.888], ["Cu", 0.001, 9.935, 8.424], ["Cu", 1.265, 0.275, 8.721], ["Cu", 0.001, 2.435, 9.078], ["Cu", 1.265, 4.555, 9.418], ["Cu", 0.001, 6.775, 9.708], ["Cu", 1.265, 8.882, 10.466], ["Cu", 0.001, 11.099, 10.623], ["Cu", 1.265, 1.474, 11.005], ["Cu", 0.001, 3.558, 11.47], ["Cu", 1.265, 5.699, 11.551], ["N", 0.001, 7.603, 11.609], ["Cu", 1.266, 11.65, 12.671], ["Cu", 0.001, 9.49, 12.705], ["Cu", 1.266, 7.364, 13.26], ["Cu", 1.266, 2.775, 13.615], ["Cu", 0.001, 4.991, 13.589], ["Cu", 0.001, 0.8, 14.477], ["Cu", 1.266, 10.429, 14.769], ["Cu", 0.001, 8.304, 15.158], ["Cu", 1.266, 6.107, 15.465], ["Cu", 0.001, 3.885, 15.761], ["Cu", 1.266, 1.818, 16.302], ["Cu", 0.001, 11.498, 16.686], ["Cu", 1.266, 9.345, 17.06], ["Cu", 0.001, 7.173, 17.396], ["Cu", 1.265, 5.0, 17.714], ["Cu", 0.001, 2.882, 18.166], ["Cu", 1.265, 0.723, 18.574], ["Cu", 0.001, 10.418, 18.957], ["Cu", 1.265, 8.25, 19.317], ["Cu", 0.001, 6.085, 19.657], ["Cu", 1.265, 3.949, 20.061], ["Cu", 0.001, 1.798, 20.465], ["Cu", 1.265, 11.497, 20.852], ["Cu", 0.001, 9.33, 21.224], ["Cu", 1.265, 7.167, 21.586], ["Cu", 0.001, 5.021, 21.969], ["Cu", 1.265, 2.871, 22.365], ["Cu", 0.001, 0.712, 22.75], ["Cu", 1.265, 10.408, 23.129], ["Cu", 0.001, 8.248, 23.503], ["Cu", 1.265, 6.095, 23.884], ["Cu", 0.001, 3.943, 24.27]], "upper_crystal": {"fills_the_heights_above_A": 24.459, "vectors_A": [[2.5284, 0.0, 0.0], [0.0, 11.8591, 0.0], [-1.2642, -2.1562, 0.3812]], "atoms_A": [["Cu", 0.001, 2.864, 18.17]]}}, "run_times": ["r²SCAN relaxation between two leads, in our DFT code (100 atoms): 18 s on one H200.", "r²SCAN relaxation of a bicrystal and its third vector, in our DFT code, 2 runs (248 to 249 atoms): 164 to 685 s each on 32 vCPUs (AMD EPYC).", "r²SCAN relaxation between two leads, in our DFT code, in which at least one calculation stopped for want of memory: 687 s on 32 vCPUs (Intel Xeon).", "r²SCAN relaxation between two leads, in our DFT code (401 atoms): 71 s on one H100.", "r²SCAN transmission in our DFT code, 2 runs (142 to 569 atoms): 68 to 1,308 s each on one H100.", "PBEsol transmission in our DFT code (569 atoms): 1,035 s on one H100.", "LAK transmission in our DFT code (569 atoms): 2,866 s on one H100.", "PBEsol transmission in our DFT code, 2 runs (142 to 143 atoms): 656 to 2,407 s each on 32 vCPUs (AMD EPYC, Intel Xeon).", "LAK transmission in our DFT code, 2 runs (142 to 143 atoms): 1,920 to 3,384 s each on 32 vCPUs (Intel Xeon).", "r²SCAN relaxation of a bicrystal and its third vector, in our DFT code, 2 runs (62 to 63 atoms): 26 to 147 s each on 16 vCPUs (AMD EPYC).", "r²SCAN relaxation between two leads, in our DFT code (101 atoms): 316 s on 32 vCPUs (AMD EPYC).", "r²SCAN transmission in our DFT code (143 atoms): 1,360 s on 32 vCPUs (AMD EPYC)."]}